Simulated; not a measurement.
{"formula": "TlGaSiF6", "space_group": "P3m1", "property": "refractive index and optical absorption", "method": {"name": "r²SCAN with spin–orbit coupling, by independent particles, with the shift that would give HSE06's gap without the coupling, and without excitons, local fields or phonons", "program": "dft", "known_error": "In our tests it missed 15 measured gaps of compounds of Tl, Pb or Bi by 0.4 eV on average, mostly too low, and eight refractive indices were 4% too high."}, "notes": ["Each transition is smeared by 0.1 eV, which limits how well an onset is placed.", "In our tests on five halides of Tl or Pb, HSE06's gap with the coupling was 0.4 to 1.0 eV narrower than the measured one.", "The remaining notes are on the crystal's structure and ground state.", "Without spin–orbit coupling, the gap in r²SCAN of a halide of Tl or Pb is typically about 10% too narrow.", "With spin–orbit coupling a gap in r²SCAN is usually too narrow, so it needn't be nearer the real one than the gap without."], "values": {"refractive_index_at_long_wavelengths": 1.67, "electronic_permittivity": 2.79, "refractive_index_at_589_nm": 1.7, "refractive_index_at_589_nm_by_polarisation": {"across c": 1.71, "along c": 1.69}, "birefringence_at_long_wavelengths": 0.016, "birefringence_at_589_nm": 0.016, "abbe_number": 32, "onset_of_direct_absorption_at_1_per_μm_eV": 5.4, "onset_above_band_gap_eV": 0.02, "onset_of_direct_absorption_at_10_per_μm_eV": 5.55, "direct_absorption_at_589_nm_per_μm": 0, "efficiency_of_an_ideal_solar_cell_0.5_μm_thick_by_direct_absorption_percent": 0.0}, "structure": {"cell": {"a": 5.634, "c": 5.041}, "sites": [["Tl", "1a", 0, 0, 0], ["Ga", "1b", "1/3", "2/3", 0.4694], ["Si", "1c", "2/3", "1/3", 0.6195], ["F", "3d", 0.5231, 0.4769, 0.8132], ["F", "3d", 0.8097, 0.1903, 0.4303]], "relaxed_in": "r²SCAN", "starting_structure": "a calculated one from the Alexandria database"}, "ground_state": {"method": "r²SCAN", "program": "dft", "energy_above_hull_meV_per_atom": 61, "magnetic_order": "none"}, "notes_on_the_results": {"notes": ["Every transition is moved up by 0.70 eV, which without the coupling would make the least direct gap 5.78 eV, as in HSE06. The coupling narrows r²SCAN's least direct gap by 0.38 eV, to 4.70 eV, which the shift makes 5.40 eV. It narrows r²SCAN's band gap by 0.36 eV, and the same change turns the 5.74 eV in HSE06 into 5.38 eV.", "Up to 12 eV, the mean ε₂, smoothed by 0.1 eV, has peaks of 4.0 at 6.8 eV, 2.6 at 9.0 eV and 2.7 at 10.0 eV.", "Without the coupling, by the same functional and shift, absorption would reach 1 per μm at 5.78 eV, which is 0.04 eV above its band gap of 5.74 eV; the index at 589 nm would be 1.69; the Abbe number would be 32.9; a film's efficiency would be 0.0%."]}, "run_times": {"this_property": ["r²SCAN single point, 2 runs (9 atoms): 7 s (80 k-points) and 17 s (384 k-points) on 4 vCPUs (Intel Xeon).", "HSE06 single point with band energies (9 atoms, 48 k-points, bands at 2 k-points): 18 s on 16 vCPUs (Intel Xeon).", "r²SCAN+SOC single point with band energies (9 atoms, 80 k-points, with a search for the band edges over many further k-points): 8 s on 16 vCPUs (Intel Xeon).", "r²SCAN+SOC single point with independent-particle optics (9 atoms, 150 k-points, 18,750-point k-mesh for the optics, 132 bands): 19 min on 16 vCPUs (Intel Xeon).", "r²SCAN single point with independent-particle optics (9 atoms, 150 k-points, 18,750-point k-mesh for the optics, 66 bands): 2.9 min on 16 vCPUs (Intel Xeon).", "r²SCAN single point with independent-particle optics (9 atoms, 150 k-points, 66 bands, k·p interpolation between the k-points): 34 s on 4 vCPUs (Intel Xeon).", "Together these used 6.0 vCPU-hours."]}}